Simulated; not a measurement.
{"formula": "LiBaMnO3", "space_group": "Cmcm", "property": "magnetic ground state among collinear orders", "method": {"name": "r²SCAN+U (U = 1.7 eV on Mn)", "program": "dft", "known_error": "On oxides and halides with a U in our tests, it told rightly whether a magnet has a net moment or is an antiferromagnet in 158 of 184, missed measured ordered moments by 0.3 μB on average, and gave an order to 10 of 11 that really have none. Its competing phases and elements may have used any of our builds. Put on one zero, their energies agreed within 0.13 meV per atom in nine of ten, but about one magnetic run in fifty ended in another state."}, "notes": ["The moments are spins alone, and a site's is that within a sphere whose radius is about 0.4 of its atom's shortest bond.", "A label such as O1 counts that element's sites, in the structure's order.", "In our tests on oxides, the gap in r²SCAN with a U missed measured ones by 0.5 eV on average, and was about as often too wide as too narrow."], "caution": "Some of these results are doubtful; see the notes after them.", "structure": {"cell": {"a": 5.469, "b": 10.305, "c": 5.435}, "sites": [["Li", "4c", 0, 0.0742, 0.25], ["Ba", "4c", 0, 0.7786, 0.25], ["Mn", "4c", 0, 0.4625, 0.25], ["O", "4c", 0, 0.262, 0.25], ["O", "8e", 0.2596, 0, 0]], "relaxed_in": "r²SCAN+U (U = 1.7 eV on Mn)", "starting_structure": "a calculated one from the Alexandria database"}, "values": {"magnetic_order": "antiferromagnetic", "kind_of_order_is_decided_in_this_method": true, "net_moment_μB_per_formula_unit": 0.0, "site_moments_μB": {"Mn": [3.22, -3.22], "O1": [0.11, -0.11]}, "list_of_orders": [{"order": "spins opposed in all of the Mn–Mn pairs at 2.83 Å, all at 5.47 Å, half at 5.83 Å and half at 7.07 Å", "energy_meV_per_magnetic_atom": -34}, {"order": "the ground state's order (spins opposed in all of the Mn–Mn pairs at 2.83 Å, none at 5.47 Å, half at 5.83 Å and all at 7.07 Å)", "energy_meV_per_magnetic_atom": -34}, {"order": "spins opposed in all of the Mn–Mn pairs at 2.83 Å, none at 5.47 Å, half at 5.83 Å and none at 7.07 Å", "energy_meV_per_magnetic_atom": -31}, {"order": "spins opposed in half of the Mn–Mn pairs at 2.83 Å, all at 5.47 Å, half at 5.83 Å and half at 7.07 Å", "energy_meV_per_magnetic_atom": -19.1}, {"order": "parallel spins", "energy_meV_per_magnetic_atom": 0}]}, "ground_state": {"method": "r²SCAN+U", "program": "dft", "energy_above_hull_meV_per_atom": 18}, "notes_on_the_results": {"notes": ["By their coarse meshes of k-points, the list's energies can be several meV off.", "Spins are opposed in all of the Mn–Mn pairs at 2.83 Å. The spins form alternating (001) layers, 2.7 Å apart.", "This is the lowest state found from nine collinear starts. The list's distances and energies, per Mn, are from rougher runs with fewer k-points, on the structure relaxed from parallel spins. With the full k-points, and relaxed only where that promised a gain, this state lies 34 meV per Mn below parallel spins. Relaxing this order promised next to no gain, so its structure is the one to which the parallel start relaxed. The order that is lowest in the list has no final run to set against this one, so the pattern of the opposed spins is in doubt. The list leaves out further states, from −18.1 up.", "The electrons with a U may settle in several states, and this is the lowest that a search found in this cell."]}}